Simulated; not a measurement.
{"formula": "BaAu3Ge", "space_group": "P4/nmm", "property": "surface energy and work function", "of": {"face": "(2 0 1)", "termination": "Ge, with Au at 0.31 Å beneath it as cut"}, "method": {"name": "r²SCAN on a slab", "program": "dft", "known_error": "In our r²SCAN tests, work functions were 0.2 eV too low on average and up to 0.7 (37 faces of 16 crystals), and five elements' mean surface energies within 21% of measurement; compounds' are untested."}, "notes": ["The surface stress is rough: in our test on one face of a metal, it went from 0.8 to 1.9 N/m with the mesh and the thickness.", "The cut breaks 14.3 Ba–Au (3.41 to 3.59 Å), 9.6 Au–Au (2.92 to 3.27 Å), 7.2 Au–Ge (2.59 to 2.96 Å) and 4.8 Ba–Ge (3.63 Å) bonds per nm², for the two new faces together.", "The slab is bare and stoichiometric. A learned potential (PET-OMat) chose its cut and starting positions, from which r²SCAN relaxed it. A reconstruction may have been missed, and no other thickness was tried.", "The values leave out spin–orbit coupling."], "structure": {"origin_choice": 2, "cell": {"a": 6.538, "c": 5.498}, "sites": [["Ba", "2a", 0.75, 0.25, 0], ["Au", "2c", 0.25, 0.25, 0.1764], ["Au", "4e", 0, 0, 0.5], ["Ge", "2c", 0.25, 0.25, 0.7145]], "relaxed_in": "r²SCAN", "starting_structure": "a calculated one from the Materials Cloud three-dimensional crystals database, as copied in the data set Massive Atomic Diversity", "slab": {"atoms": 40, "thickness_A": 11.2, "surface_cell": {"a": 6.54, "b": 12.79, "gamma": 90.0}}}, "values": {"surface_energy_J_per_m2": 0.55, "work_function_eV": 3.4, "tensile_surface_stress_averaged_over_directions_N_per_m": 0.7, "outer_atoms_move_out_from_slab_middle_A": {"Ge": -0.04}}, "ground_state": {"method": "r²SCAN", "program": "dft", "energy_above_hull_meV_per_atom": 0, "magnetic_order": "none"}, "run_times": {"this_property": ["The learned potential PET-OMat, first guess at the structure, which DFT may not use (10 atoms): 8 s on 4 vCPUs (AMD EPYC).", "The learned potential PET-OMat, screening and relaxations of candidate slabs, 3 runs (at most 112 atoms): from 66 s (1 face) to 4.8 min (12 faces) on 16 vCPUs (AMD EPYC), summing to 7.1 min.", "r²SCAN relaxation in a fixed cell, 6 runs (cell with vacuum): from 45 s (30 atoms, 36 k-points, 5 steps) to 1.9 min (40 atoms, 24 k-points, 5 steps) on 16 vCPUs (Intel Xeon), summing to 6.9 min.", "r²SCAN single point, 10 runs: from 12 s (10 atoms, 972 k-points) to 2.1 min (40 atoms, 45 k-points, cell with vacuum) on 16 vCPUs (Intel Xeon), summing to 11 min.", "Together these used 6.6 vCPU-hours.", "These runs were for 6 cuts of its faces together."]}}